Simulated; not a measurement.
{"step": "NH3* → NH2* + H*", "covered_by": "acac*, 3 in the cell, or 1.9 a nm²", "abbreviations": {"acac": "acetylacetonate, C5H7O2"}, "face": "Ir(111)", "about": "Part of a network of reactions for the thermal atomic layer deposition of Ir on itself. The slab was cut from the crystal at rev-vdW-DF2's lattice (a = 3.859 Å), and is 11.1 Å thick, with its lowest 67% of atoms held. In rev-vdW-DF2's tests of this slab with Cl, CO and an adatom, a finer k-mesh than the energies' moved an energy of adsorption by up to 0.02 eV (1.0%), a wider cell (where the site was the same) by 0.05 eV (2.3%), and more held layers by 0.06 eV (2.9%), where the percentages are of those energies' mean size.", "method": "Plane-wave PAW DFT in our DFT code. rev-vdW-DF2 made the structures and vibrations, from starts that learned potentials proposed, and r²SCAN+rVV10, optB88-vdW and RPBE are single points on those structures. optB88-vdW is close kin to rev-vdW-DF2, so their agreement shows little. RPBE has no dispersion, so it binds large fragments too weakly, to the slab and to each other. A star marks what is adsorbed. Energies are electronic, with no zero-point energy unless they say so. PET-MAD ran with D3 dispersion. The slab is Ir150, with its lowest 100 atoms held, in a cell of 1.61 nm² by 30 Å, with a dipole correction. Its k-mesh is 2×2 shifted for structures and 3×3 shifted for energies, which are extrapolated from a Gaussian smearing of 0.2 eV. Each energy had a search for lower electronic states. rev-vdW-DF2's also tested for a magnet, and the other methods have spin only where it found one. In a bond or a structure the slab's atoms are marked (s) and the layer's (l), and z is from the slab's highest atom under the layer alone. Atoms count as bonded within 1.22 times the sum of their covalent radii plus 0.1 Å, and hollows of different stacking aren't told apart. Wavenumbers are with the slab held still, so by the reduced mass the stretch of a bond to one of its atoms is too low, by up to about half where that atom is much the lighter. The layer is held still too, so the stretch of a heavy atom's bond to one of its light atoms can be several times too low. The layer's copies are spectators, and whatever the equation names is added to them. Every structure has that same count, which stay whole on the slab but are arranged anew, and its energy is taken against the layer alone, as its own search arranged it, which needn't be the lowest way. What is added can squeeze the spectators into the rest of a small cell, which can cost more than on a wide face at this coverage. Only a metal atom that is added, bare or in a complex, may bond to spectators, and not if one of its ligands is their like. Any other bond to one counts as another species, and so as another step. Whether such a layer would form, or last at a process's temperature, isn't tested here. Each reactant and product is at its lowest found, in a cell of its own with the whole layer.", "the_layer_alone_in_rev-vdW-DF2": {"copies_by_their_bonds": {"C to 1 Ir (×2); O to 1 Ir (×2)": 3}}, "search": "The learned potential PET-MAD began 18 scans and 40 guesses with the bonds half made, tried tops in 64 further arrangements of the spectators, and refined the lowest. DFT tried 3 of its lowest paths, and a lower one may exist. Moves between sites, of the spectators too, are taken to be faster than the step.", "known_errors": ["Against 15 barriers of small molecules on Ru, Rh, Ir and NiAl, derived from measurements (three are those of functionals that match molecular beams, one of them RPBE), the mean absolute error was 0.41 eV (46% of the mean size) in rev-vdW-DF2, 0.50 (55%) in r²SCAN+rVV10, 0.35 (39%) in optB88-vdW and 0.16 (18%) in RPBE. On average rev-vdW-DF2 put the 7 from the gas 0.56 eV (77%) too low, the 5 splittings on the surface 0.29 eV (31%) too low and the 3 recombinations 0.28 eV (22%) too high. In rev-vdW-DF2, 29 differences between them of over 0.2 eV (0.87 on average) were 58% off, and 86% had the right sign. So rev-vdW-DF2 missed our pass mark (0.2 eV and 25%, with differences under 50% off and 85% right in sign). RPBE met it. Trends between faces are barely tested. No measured case had a halogen, a precursor or a large ligand, or was on Mo or a silicide.", "That check is of clean faces. Among spectators only two values were checked, water's binding among O on Ru and CO's barrier to burning among O on Rh (with 0.44 of a layer, against the measured 0.5), and the mean absolute error was 0.18 eV (20% of the mean size) in rev-vdW-DF2, 0.33 (37%) in r²SCAN+rVV10, 0.18 (21%) in optB88-vdW and 0.27 (30%) in RPBE. These are too few for a pass.", "A lower arrangement may exist. A fragment that is no step's reactant has seldom had such a start.", "Of 161 random states and tops on covered faces, a search twice as long from another seed found one lower by over 0.1 eV for 29 (18%), by 1.12 eV at most, and only a higher one for 25. It found one for 1 of the 2 that had none.", "In 14 random cases with no spin in the narrower cells, VASP's r²SCAN+rVV10 gave the saddles' heights over their two ends within 0.008 eV of this program's on average (1.0% of their mean size), and 0.04 eV at worst."], "outcome": "The top is a saddle that was converged on DFT's forces, with a negative curvature along its mode. DFT relaxations from its two sides gave the structures before and after it. Those could stop at 0.05 eV/Å, so either may be a shelf and no true minimum.", "top_above_the_reactants_eV": {"covered": {"rev-vdW-DF2": 1.34, "r²SCAN+rVV10": 1.44, "optB88-vdW": 1.36, "RPBE": 1.35, "range": "0.10 eV, 7% of their mean size (0.10 eV without RPBE)"}, "clean": {"rev-vdW-DF2": 1.32, "r²SCAN+rVV10": 1.41, "optB88-vdW": 1.33, "RPBE": 1.38}}, "top_above_the_free_molecule_eV": {"covered": {"rev-vdW-DF2": -0.06, "r²SCAN+rVV10": -0.16, "optB88-vdW": -0.04, "RPBE": 0.76, "range": "0.92 eV, 361% of their mean size (0.12 eV without RPBE)", "signs": "differ, but only by RPBE's"}, "clean": {"rev-vdW-DF2": 0.01, "r²SCAN+rVV10": -0.07, "optB88-vdW": 0.05, "RPBE": 0.64}}, "top_above_the_products_eV": {"covered": {"rev-vdW-DF2": 0.77, "r²SCAN+rVV10": 0.83, "optB88-vdW": 0.75, "RPBE": 0.95, "range": "0.20 eV, 24% of their mean size (0.08 eV without RPBE)"}, "clean": {"rev-vdW-DF2": 1.02, "r²SCAN+rVV10": 1.16, "optB88-vdW": 1.0, "RPBE": 0.94}}, "reaction_energy_eV": {"covered": {"rev-vdW-DF2": 0.58, "r²SCAN+rVV10": 0.61, "optB88-vdW": 0.6, "RPBE": 0.4, "range": "0.21 eV, 38% of their mean size (0.03 eV without RPBE)", "signs": "agree"}, "clean": {"rev-vdW-DF2": 0.3, "r²SCAN+rVV10": 0.25, "optB88-vdW": 0.33, "RPBE": 0.44}}, "rise_of_the_top_from_the_clean_face_eV": {"rev-vdW-DF2": -0.07, "r²SCAN+rVV10": -0.09, "optB88-vdW": -0.09, "RPBE": 0.11, "range": "0.20 eV, of values near zero (0.02 eV without RPBE)", "signs": "differ, but only by RPBE's"}, "rates": {"about": "By transition-state theory, at kT/h over the highest in free energy of the top and the two sides, with no tunnelling, diffusion or count of equivalent paths. Where two fragments meet, a constant is per site, and is to be multiplied by both coverages. The adsorbate's atoms vibrate harmonically on a rigid slab, with imaginary modes and those under 50 cm⁻¹ raised to that, which understates the entropy of what is loosely bound. They leave out the layer's own vibrations and the entropy of its arrangements.", "°C": [200, 300, 400], "forward": {"rev-vdW-DF2_zero_point_change_to_the_top_eV": -0.25, "rev-vdW-DF2_prefactor_over_the_top_at_300_°C_per_s": "9.2e+12", "log10_rate_constant_per_s": {"rev-vdW-DF2": [1.2, 3.3, 4.8], "r²SCAN+rVV10": [0.1, 2.5, 4.1], "optB88-vdW": [1.1, 3.2, 4.8], "RPBE": [1.2, 3.3, 4.8], "range": [1.1, 0.8, 0.7], "range_without_RPBE": [1.1, 0.8, 0.7]}}, "backward": {"rev-vdW-DF2_zero_point_change_to_the_top_eV": -0.1, "rev-vdW-DF2_prefactor_over_the_top_at_300_°C_per_s": "1.4e+13", "log10_rate_constant_per_s": {"rev-vdW-DF2": [6.0, 7.3, 8.2], "r²SCAN+rVV10": [5.2, 6.7, 7.7], "optB88-vdW": [6.1, 7.4, 8.3], "RPBE": [4.0, 5.7, 6.8], "range": [2.1, 1.7, 1.5], "range_without_RPBE": [0.9, 0.7, 0.6]}}, "from_the_gas": {"about": "Of an ideal gas that is trapped at every collision, and then either leaves or takes this step, on 15 sites a nm². It assumes a free way to where the path begins, which may be a ready hole in the layer, so the real chance may be orders of magnitude lower.", "collisions_per_site_and_s_at_10_Pa": [20000.0, 18000.0, 16000.0], "log10_chance_per_collision_if_the_way_in_is_free": {"rev-vdW-DF2": [-1.6, -1.8, -1.9], "r²SCAN+rVV10": [-0.7, -1.0, -1.2], "optB88-vdW": [-1.8, -2.0, -2.1], "RPBE": [-10.3, -9.0, -8.1], "range": [9.6, 8.0, 6.9], "range_without_RPBE": [1.1, 1.0, 0.9]}}}, "in_rev-vdW-DF2": {"apart": {"NH3*": "N to 1 Ir", "H*": "H to 1 Ir", "NH2*": "N to 2 Ir"}, "along_the_path": {"before": {"eV_against_the_top_on_the_structures_mesh": -1.35, "parting_N1–H3_Å": 1.02, "bonded": "N to 1 Ir"}, "top": {"eV_against_the_top_on_the_structures_mesh": 0.0, "parting_N1–H3_Å": 1.64, "bonded": "N to 1 Ir; H to 1 Ir"}, "after": {"eV_against_the_top_on_the_structures_mesh": -0.36, "parting_N1–H3_Å": 2.8, "bonded": "N to 1 Ir; H to 1 Ir"}}, "at_the_top": {"bonds_to_the_slab_Å": {"N1–Ir(s)": [2.03], "H3–Ir(s)": [1.7]}, "own_bonds_Å": {"N1–H2": 1.03, "N1–H4": 1.02}, "bader_charge_e": -0.08, "bader_charges_e": {"N1": -0.96, "H2": 0.4, "H3": 0.12, "H4": 0.36}, "work_function_eV": {"the_layer_alone": 4.07, "with_it": 3.96}, "wavenumbers_cm-1": "844i 178 276 335 486 638 706 851 1273 1443 3289 3445", "to_the_nearest_spectators_Å": ["H2–O(l) 2.11", "H4–H(l) 2.54", "N1–O(l) 3.02"], "structure_Å": "N1 0.00 0.00 1.96; H2 -0.60 0.72 2.38; H3 -0.76 -1.38 1.48; H4 0.85 -0.16 2.50; Ir(s) 0.26 0.26 -0.04; Ir(s) -1.11 -2.08 -0.03; O(l) -1.64 2.49 1.89; H(l) 3.13 -1.23 2.88; O(l) 1.49 2.62 2.03"}}, "notes": ["Some of the clean face's values are from a cell of another width."], "doubts": ["The barrier to getting through the layer from the gas has no estimate here, and may be what limits this step."], "run_times": ["a search for a fragment's layers with the learned potential PET-MAD (276 atoms): 7,503 s on 16 vCPUs (AMD EPYC).", "anneals by molecular dynamics, and relaxations with a learned potential, and not DFT (192 atoms): 112 s on one shared H100.", "relaxations with a learned potential, and not DFT (192 atoms): 3 s on one shared H100.", "rev-vdW-DF2 relaxation of a slab in our DFT code, 4 runs (192 atoms): 478 to 902 s each on 16 vCPUs (AMD EPYC).", "a run of our DFT code that needed more memory, 3 runs (192 to 196 atoms): 279 to 340 s each on 16 vCPUs (AMD EPYC).", "rev-vdW-DF2 single point on a slab in our DFT code, with a search for lower electronic states, 3 runs (192 to 196 atoms): 755 to 861 s each on 32 vCPUs (AMD EPYC, Intel Xeon).", "a search for a fragment's poses with the learned potential PET-MAD (154 atoms): 183 s on 16 vCPUs (AMD EPYC).", "a search for a step's saddles with the learned potential PET-MAD, 2 runs (154 to 196 atoms): 1,604 to 2,668 s each on 16 vCPUs (AMD EPYC, Intel Xeon).", "a search for a fragment's poses among spectators with the learned potential PET-MAD (196 atoms): 547 s on 16 vCPUs (AMD EPYC).", "rev-vdW-DF2 search for a saddle and its ends in our DFT code, with the learned potential PET-MAD choosing the steps (196 atoms): 2,852 s on 16 vCPUs (AMD EPYC).", "r²SCAN+rVV10 single point on a slab in our DFT code, with a search for lower electronic states, 2 runs (192 to 196 atoms): 957 to 1,124 s each on 16 vCPUs (AMD EPYC, Intel Xeon).", "optB88-vdW single point on a slab in our DFT code, with a search for lower electronic states, 2 runs (192 to 196 atoms): 306 to 366 s each on 16 vCPUs (AMD EPYC, Intel Xeon).", "RPBE single point on a slab in our DFT code, with a search for lower electronic states, 2 runs (192 to 196 atoms): 227 to 283 s each on 16 vCPUs (AMD EPYC).", "rev-vdW-DF2 single point on a slab in our DFT code, with a search for lower electronic states (192 atoms): 160 s on 16 vCPUs (AMD EPYC).", "rev-vdW-DF2 force constants of an adsorbate by finite differences in our DFT code (196 atoms): 1,436 s on 16 vCPUs (AMD EPYC)."]}